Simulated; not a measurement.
{"molecule": "MnBr(CO)4", "what": "How bromotetracarbonylmanganese ionises, takes up an electron and breaks into ions, in the gas", "formula": "C4BrMnO4", "ligands": {"CO": "carbonyl"}, "about": "Each species is calculated as one molecule in vacuum, in its lowest form found. Molecules are chosen to fill series, and some have never been made.", "series": ["The ions of MBr(CO)4, in the gas", "The ions of Mn(CO)4X, in the gas", "The ions of MnBr(CO)ₙ, in the gas", "Ions by the loss of Br from MBr(CO)4, in the gas", "Ions by the loss of X from Mn(CO)4X, in the gas", "Ions by the loss of Br from MnBr(CO)ₙ, in the gas", "Ions by the loss of CO from MBr(CO)4, in the gas", "Ions by the loss of CO from Mn(CO)4X, in the gas", "Ions by the loss of CO from MnBr(CO)ₙ, in the gas"], "method": {"program": "PySCF 2.15.1, with density fitting. Our own code converges most of its orbitals, by direct minimisation, moves the atoms, and does some of its sums in a faster order.", "structures": "Relaxed in ωB97X-D3(BJ) and def2-TZVP (def2-SVP on C and H past 12 atoms), with core potentials beyond Kr, and with diffuse s and p functions for an anion. Differences of its forces gave the harmonic vibrations. Hirshfeld's charges and spins rest on spherical, spin-restricted Hartree–Fock atoms in their ground configurations, with fractional fillings.", "search": "A neutral's shapes, conformers and spins were searched with the learned potential OrbMol-v2, and then with DFT. Each ion was relaxed in its likely spins, first in def2-SVP, from the neutral's structure, from forms that the potential proposed and, with up to 8 atoms, from stretched and bent ones. It's the lowest form that any start reached, even if its bonds changed. Other isomers weren't searched for, and may lie lower.", "energies": "Differences of single points on those structures, with all electrons and scalar relativity (X2C), in x2c-TZVPPall with diffuse s, p and d functions (on H, x2c-TZVPall with a diffuse s). Each electronic state is the lowest found in ωB97X-D3(BJ), and the other methods start from it. Open shells are unrestricted, and so is a singlet where that was found to lower it. The main method is ωB97M-V, whose VV10 term is added after convergence, and B2GP-PLYP is a double hybrid. Each species has the spin that is lowest in ωB97M-V, unless all three other functionals put another lower. PBE0, and r²SCAN more so, tend to spread a hole or an extra electron too widely, which makes such ions too stable. An anion counts only if it holds its electron, in ωB97M-V and at its own structure, since the energy of one that doesn't depends on the basis.", "shared_terms": "Every method's value includes the same spin–orbit shift, from two-component X2C with Boettger's screening, in a split-valence basis, with 30% exact and 70% non-collinear Slater exchange, whose spin part is scaled where a transition metal's spin would otherwise change. In tests that scaling itself lowered a state by up to 0.14 eV (2% of an ionisation energy), and which states had it isn't recorded. The shift can also miss much of a degenerate level's lowering, which matters most in small radicals of heavy metals. Adiabatic values and thresholds are for 0 K, with the same unscaled zero-point energies. Vertical ones have none. An affinity is positive where the anion lies below the neutral.", "neutrals_whose_search_was_refined_in_PBE0-D3(BJ)_in_dft": ["MnBr(CO)4", "Mn(CO)4", "CO"]}, "checks_against_measurements": ["On 24 measured vertical ionisation energies of transition metals' compounds (d⁰ and d¹⁰ halides and oxides, metallocenes and two carbonyls), ωB97M-V is off by a mean of 0.22 eV (2.3%), which passes the limit of 5% that was set beforehand, as do its trends. It had no case like this one, so this counts as unchecked.", "On 23 measured adiabatic ionisation energies of transition metals' compounds (small oxides, carbonyls, Cp compounds and three monofluorides), ωB97M-V is off by a mean of 0.22 eV (2.9%), which passes the limit of 5% that was set beforehand, as do its trends. It had no case like this one, so this counts as unchecked.", "On 36 measured adiabatic electron affinities of transition metals' compounds (mostly oxides and carbonyls, with only two halides), ωB97M-V is off by a mean of 0.20 eV (9.8%), which passes the limit of 12% that was set beforehand, as do its trends. It had no case like this one, so this counts as unchecked.", "On 14 measured vertical detachment energies (two thirds of them of metal halides' closed-shell anions), ωB97M-V is off by a mean of 0.13 eV (2.7%), but that is too few to judge. It gave no value for 1 more. Its mean signed error is -2.0%, and its largest is 0.22 eV. Its differences between related molecules are 17% off, and 5 of the 5 that are clearly not zero have the right sign. The other methods' mean errors are PBE0-D3(BJ) 11.1% on 14, r²SCAN-D4 15.0% on 14, B2GP-PLYP-D3(BJ) 5.4% on 14, CCSD(T) 1.2% on 14.", "On 16 measured thresholds of dissociative ionisation (of halomethanes, three hydrides and three carbonyls), ωB97M-V is off by a mean of 0.25 eV (2.1%), which passes the limit of 3% that was set beforehand, as do its trends. It had no case like this one, so this counts as unchecked.", "Vertical affinities and the other thresholds have no check of their own."], "check_of_the_search": "120 of these molecules, of up to 25 atoms, were drawn at random and calculated again from other starts, with twice the search. Of 63 main-group ones, 59 kept their ionisation energies and adiabatic affinity within 0.05 eV (about 0.5% of an ionisation energy), and in 1 a value changed by over 0.2 eV or only one search found the ion. Of 57 with a transition metal, 54 kept their ionisation energies and adiabatic affinity within 0.05 eV (about 0.5% of an ionisation energy), and in none a value changed by over 0.2 eV or only one search found the ion.", "check_in_a_second_code": "Psi4 1.11 repeated ωB97M-V's single points for 56 small molecules drawn at random, from its own first guess and with no search for the electronic state. Of 99 adiabatic ionisation energies and affinities, 88 agree within 0.02 eV (about 0.2% of an ionisation energy, or 1% of an affinity), and 9 differ by over 0.1 eV. In 8 of those Psi4's total energies are the higher, as they would be if it stopped in a higher state. The median difference is 0.3 meV. ", "doubts": ["Some of these results are doubtful; see the notes after them."], "ionisation": {"vertical_ionisation_energy": {"eV": {"ωB97M-V": 8.84, "PBE0-D3(BJ)": 8.79, "r²SCAN-D4": 8.87, "B2GP-PLYP-D3(BJ)": 9.6}, "agreement": "They agree on its sign, and span 0.81 eV (9% of ωB97M-V's).", "of_which_eV": {"spin–orbit": -0.01}}, "adiabatic_ionisation_energy": {"eV": {"ωB97M-V": 7.32, "PBE0-D3(BJ)": 7.9, "r²SCAN-D4": 9.16, "B2GP-PLYP-D3(BJ)": 8.56}, "agreement": "They agree on its sign, and span 1.84 eV (25% of ωB97M-V's).", "of_which_eV": {"zero-point": -0.19, "spin–orbit": 0.0}}, "the_ion's_relaxation_from_the_neutral's_structure_in_ωB97M-V_eV": -1.34, "the_orbital_that_is_emptied_in_ωB97M-V": {"percent_on": {"Mn 3d": 62, "Br 4p": 25, "O 2p": 7, "C 2p": 4}, "rms_radius_Å": 1.7, "without_that_electron_it_is_a": "doublet"}}, "attachment": {"vertical_electron_affinity": {"eV": {"ωB97M-V": 1.88, "PBE0-D3(BJ)": 2.14, "r²SCAN-D4": 2.26, "B2GP-PLYP-D3(BJ)": 1.48}, "agreement": "They agree on its sign, and span 0.78 eV (41% of ωB97M-V's).", "of_which_eV": {"spin–orbit": 0.0}}, "adiabatic_electron_affinity": {"eV": {"ωB97M-V": 2.18, "PBE0-D3(BJ)": 2.49, "r²SCAN-D4": 2.67, "B2GP-PLYP-D3(BJ)": 2.04}, "agreement": "They agree on its sign, and span 0.63 eV (29% of ωB97M-V's).", "of_which_eV": {"zero-point": 0.03, "spin–orbit": 0.0}}, "anion's_vertical_detachment_energy": {"eV": {"ωB97M-V": 2.48, "PBE0-D3(BJ)": 2.73, "r²SCAN-D4": 2.82, "B2GP-PLYP-D3(BJ)": 2.22}, "agreement": "They agree on its sign, and span 0.60 eV (24% of ωB97M-V's).", "of_which_eV": {"spin–orbit": -0.01}}, "the_ion's_relaxation_from_the_neutral's_structure_in_ωB97M-V_eV": -0.28, "the_extra_electron's_orbital_in_the_relaxed_anion_in_ωB97M-V": {"percent_on": {"Mn 3d": 55, "C 2p": 19, "O 2p": 9, "Br 4p": 7, "C 2s": 6}, "rms_radius_Å": 1.7, "without_that_electron_it_is_a": "singlet"}}, "breaking": {"a_threshold_is": "The least energy that an electron has to bring, for two parts at rest in their lowest forms. An ion can appear later than that, since no barrier or rate of breaking is calculated, and attachment happens only at the molecule's resonances, which aren't calculated either. A negative threshold means that the step gives out energy. To break a bond into neutrals or an ion pair, an electron usually has to excite the molecule first, which can take several eV more than the energy given. Only the breaks that are listed were calculated, and another, such as one within a ligand or the loss of H2 or HX, may need less.", "breaks": [{"parts": [{"species": "Mn(CO)4", "name": "tetracarbonylmanganese", "spins": {"Mn(CO)4": "doublet", "Mn(CO)4⁺": "quintet", "Mn(CO)4⁻": "triplet"}, "in_ωB97M-V_eV": {"adiabatic ionisation energy": 6.46, "adiabatic electron affinity": 1.96}}, {"species": "Br", "name": "bromine atom", "spins": {"Br": "doublet", "Br⁺": "triplet", "Br⁻": "singlet"}, "in_ωB97M-V_eV": {"adiabatic ionisation energy": 11.71, "adiabatic electron affinity": 3.23}}], "thresholds": [{"bond dissociation energy at 0 K": "MnBr(CO)4 → Mn(CO)4 + Br", "eV": {"ωB97M-V": 3.45, "PBE0-D3(BJ)": 3.23, "r²SCAN-D4": 3.34, "B2GP-PLYP-D3(BJ)": 3.49}, "agreement": "They agree on its sign, and span 0.26 eV (8% of ωB97M-V's).", "of_which_eV": {"zero-point": -0.07, "spin–orbit": -0.15}}, {"dissociative ionisation": "e⁻ + MnBr(CO)4 → Mn(CO)4⁺ + Br + 2 e⁻", "eV": {"ωB97M-V": 9.91, "PBE0-D3(BJ)": 10.3, "r²SCAN-D4": 11.25, "B2GP-PLYP-D3(BJ)": 11.23}, "agreement": "They agree on its sign, and span 1.34 eV (14% of ωB97M-V's).", "of_which_eV": {"zero-point": -0.17, "spin–orbit": -0.15}, "dissociation_energy_of_MnBr(CO)4⁺_into_these_in_ωB97M-V_eV": 2.59}, {"dissociative ionisation": "e⁻ + MnBr(CO)4 → Mn(CO)4 + Br⁺ + 2 e⁻", "eV": {"ωB97M-V": 15.16, "PBE0-D3(BJ)": 14.98, "r²SCAN-D4": 15.15, "B2GP-PLYP-D3(BJ)": 15.16}, "agreement": "They agree on its sign, and span 0.18 eV (1% of ωB97M-V's).", "of_which_eV": {"zero-point": -0.07, "spin–orbit": -0.2}, "dissociation_energy_of_MnBr(CO)4⁺_into_these_in_ωB97M-V_eV": 7.84}, {"dissociative attachment": "e⁻ + MnBr(CO)4 → Mn(CO)4⁻ + Br", "eV": {"ωB97M-V": 1.49, "PBE0-D3(BJ)": 1.07, "r²SCAN-D4": 0.83, "B2GP-PLYP-D3(BJ)": -0.06}, "agreement": "They disagree on its sign, and span 1.55 eV (104% of ωB97M-V's).", "of_which_eV": {"zero-point": -0.07, "spin–orbit": -0.15}, "dissociation_energy_of_MnBr(CO)4⁻_into_these_in_ωB97M-V_eV": 3.67}, {"dissociative attachment": "e⁻ + MnBr(CO)4 → Mn(CO)4 + Br⁻", "eV": {"ωB97M-V": 0.22, "PBE0-D3(BJ)": -0.03, "r²SCAN-D4": 0.01, "B2GP-PLYP-D3(BJ)": 0.25}, "agreement": "They leave its sign open, as one is within 0.05 eV of zero, and span 0.28 eV (127% of ωB97M-V's).", "of_which_eV": {"zero-point": -0.07, "spin–orbit": 0.01}, "dissociation_energy_of_MnBr(CO)4⁻_into_these_in_ωB97M-V_eV": 2.4}, {"ion pair": "e⁻ + MnBr(CO)4 → Mn(CO)4⁺ + Br⁻ + e⁻", "eV": {"ωB97M-V": 6.68, "PBE0-D3(BJ)": 7.04, "r²SCAN-D4": 7.93, "B2GP-PLYP-D3(BJ)": 8.0}, "agreement": "They agree on its sign, and span 1.32 eV (20% of ωB97M-V's).", "of_which_eV": {"zero-point": -0.17, "spin–orbit": 0.01}}]}, {"parts": [{"species": "MnBr(CO)3", "name": "bromotricarbonylmanganese", "spins": {"MnBr(CO)3": "singlet", "MnBr(CO)3⁺": "sextet", "MnBr(CO)3⁻": "doublet"}, "in_ωB97M-V_eV": {"adiabatic ionisation energy": 6.75, "adiabatic electron affinity": 1.95}}, {"species": "CO", "name": "carbon monoxide", "spins": {"CO": "singlet", "CO⁺": "doublet"}, "in_ωB97M-V_eV": {"adiabatic ionisation energy": 14.21}, "notes": ["No form of CO⁻ was found that holds its electron and lies less than 1 eV above CO, in ωB97X-D3(BJ) and without zero-point energy."]}], "thresholds": [{"bond dissociation energy at 0 K": "MnBr(CO)4 → MnBr(CO)3 + CO", "eV": {"ωB97M-V": 0.95, "PBE0-D3(BJ)": 1.15, "r²SCAN-D4": 1.21, "B2GP-PLYP-D3(BJ)": 1.28}, "agreement": "They agree on its sign, and span 0.33 eV (35% of ωB97M-V's).", "of_which_eV": {"zero-point": -0.1, "spin–orbit": 0.0}}, {"dissociative ionisation": "e⁻ + MnBr(CO)4 → MnBr(CO)3⁺ + CO + 2 e⁻", "eV": {"ωB97M-V": 7.69, "PBE0-D3(BJ)": 8.3, "r²SCAN-D4": 9.53, "B2GP-PLYP-D3(BJ)": 8.96}, "agreement": "They agree on its sign, and span 1.84 eV (24% of ωB97M-V's).", "of_which_eV": {"zero-point": -0.23, "spin–orbit": 0.0}, "dissociation_energy_of_MnBr(CO)4⁺_into_these_in_ωB97M-V_eV": 0.38}, {"dissociative ionisation": "e⁻ + MnBr(CO)4 → MnBr(CO)3 + CO⁺ + 2 e⁻", "eV": {"ωB97M-V": 15.16, "PBE0-D3(BJ)": 15.13, "r²SCAN-D4": 15.05, "B2GP-PLYP-D3(BJ)": 15.3}, "agreement": "They agree on its sign, and span 0.25 eV (2% of ωB97M-V's).", "of_which_eV": {"zero-point": -0.09, "spin–orbit": 0.0}, "dissociation_energy_of_MnBr(CO)4⁺_into_these_in_ωB97M-V_eV": 7.84}, {"dissociative attachment": "e⁻ + MnBr(CO)4 → MnBr(CO)3⁻ + CO", "eV": {"ωB97M-V": -1.0, "PBE0-D3(BJ)": -1.07, "r²SCAN-D4": -1.12, "B2GP-PLYP-D3(BJ)": -0.18}, "agreement": "They agree on its sign, and span 0.94 eV (94% of ωB97M-V's).", "of_which_eV": {"zero-point": -0.14, "spin–orbit": 0.0}, "dissociation_energy_of_MnBr(CO)4⁻_into_these_in_ωB97M-V_eV": 1.18}, {"ion pair": "e⁻ + MnBr(CO)4 → MnBr(CO)3⁻ + CO⁺ + e⁻", "eV": {"ωB97M-V": 13.21, "PBE0-D3(BJ)": 12.91, "r²SCAN-D4": 12.71, "B2GP-PLYP-D3(BJ)": 13.85}, "agreement": "They agree on its sign, and span 1.14 eV (9% of ωB97M-V's).", "of_which_eV": {"zero-point": -0.13, "spin–orbit": 0.0}}]}], "notes": ["In ωB97M-V the lowest dissociative ionisation here is e⁻ + MnBr(CO)4 → MnBr(CO)3⁺ + CO + 2 e⁻, at 7.69 eV. It's the lowest in the other methods too.", "In ωB97M-V the lowest dissociative attachment here is e⁻ + MnBr(CO)4 → MnBr(CO)3⁻ + CO, at -1.00 eV. It's the lowest in the other methods too."]}, "structures": [{"species": "MnBr(CO)4", "spin": "singlet", "in_ωB97X-D3(BJ)": {"parts": [{"part": "Mn", "count": 1, "Hirshfeld_charge_e": 0.03}, {"part": "Br", "count": 1, "distances_Å": {"Mn–Br": 2.359}, "Hirshfeld_charge_e": -0.21}, {"part": "CO", "count": 2, "distances_Å": {"Mn–C": 1.889}, "Hirshfeld_charge_e": 0.07}, {"part": "CO", "count": 2, "distances_Å": {"Mn–C": 1.815}, "Hirshfeld_charge_e": 0.02}], "angles_degrees": {"Br–Mn–C": [87, 134, 135], "C–Mn–C": [91, 92, 173]}, "zero_point_energy_eV": 0.962, "atoms_Å": "Mn 0.000 0.000 0.000; Br -1.775 -0.521 -1.465; C 1.122 -0.914 -1.213; O 1.787 -1.463 -1.944; C 1.155 1.394 0.136; O 1.862 2.283 0.192; C -1.290 0.865 1.075; O -2.068 1.379 1.712; C 0.760 -0.816 1.433; O 1.214 -1.355 2.325"}}, {"species": "MnBr(CO)4⁺", "spin": "sextet", "⟨S²⟩_in_ωB97M-V": 8.76, "spins_relaxed": ["doublet", "quartet", "sextet"], "starts_relaxed": {"by the learned potential": 44, "by DFT": 7}, "in_ωB97X-D3(BJ)": {"parts": [{"part": "Mn", "count": 1, "Hirshfeld_charge_e": 0.35, "Hirshfeld_spin": 4.53}, {"part": "Br", "count": 1, "distances_Å": {"Mn–Br": 2.318}, "Hirshfeld_charge_e": -0.19, "Hirshfeld_spin": 0.21}, {"part": "CO", "count": 4, "distances_Å": {"Mn–C": 2.399}, "Hirshfeld_charge_e": 0.21, "Hirshfeld_spin": 0.07}], "angles_degrees": {"Br–Mn–C": [103, 104, 105], "C–Mn–C": [86, 87, 151, 153]}, "zero_point_energy_eV": 0.77, "atoms_Å": "Mn 0.000 0.000 0.000; Br -1.806 -0.604 -1.322; C 1.906 -1.011 -1.050; O 2.688 -1.540 -1.643; C 0.736 2.067 -0.983; O 0.951 3.000 -1.555; C -0.959 1.330 1.752; O -1.551 1.921 2.490; C 0.138 -1.779 1.613; O 0.072 -2.673 2.277"}}, {"species": "MnBr(CO)4⁻", "spin": "doublet", "⟨S²⟩_in_ωB97M-V": 0.76, "spins_relaxed": ["doublet", "quartet"], "starts_relaxed": {"by the learned potential": 22, "by DFT": 3}, "in_ωB97X-D3(BJ)": {"parts": [{"part": "Mn", "count": 1, "Hirshfeld_charge_e": -0.11, "Hirshfeld_spin": 0.73}, {"part": "Br", "count": 1, "distances_Å": {"Mn–Br": 2.481}, "Hirshfeld_charge_e": -0.39, "Hirshfeld_spin": 0.06}, {"part": "CO", "count": 2, "distances_Å": {"Mn–C": 1.843}, "Hirshfeld_charge_e": -0.09, "Hirshfeld_spin": 0.05}, {"part": "CO", "count": 2, "distances_Å": {"Mn–C": 1.791}, "Hirshfeld_charge_e": -0.17, "Hirshfeld_spin": 0.05}], "angles_degrees": {"Br–Mn–C": [87, 127, 132], "C–Mn–C": [91, 92, 100, 175]}, "zero_point_energy_eV": 0.937, "atoms_Å": "Mn 0.000 0.000 0.000; Br -1.741 -0.725 -1.611; C 1.237 -0.805 -1.104; O 2.019 -1.299 -1.779; C 1.000 1.481 0.111; O 1.673 2.415 0.234; C -1.352 0.786 0.976; O -2.181 1.281 1.593; C 0.602 -0.896 1.433; O 1.027 -1.425 2.369"}}], "notes_on_the_results": {"doubts": ["ωB97M-V lies 0.60 eV outside the other functionals' range for e⁻ + MnBr(CO)4 → MnBr(CO)3⁺ + CO + 2 e⁻ (and over 0.3 eV for the adiabatic ionisation energy and 3 more thresholds), so the main value is unsure. In smaller compounds of transition metals where it did so, CCSD(T) usually lay towards the others.", "The double hybrid lies 0.89 eV outside the other functionals' range for e⁻ + MnBr(CO)4 → Mn(CO)4⁻ + Br (and over 0.6 eV for the vertical ionisation energy and 2 more thresholds). Either side may be wrong, as where one determinant describes a species badly.", "In the reference determinant of B2GP-PLYP-D3(BJ), MnBr(CO)4⁻ is a mixture of spins (⟨S²⟩ is 1.34, against 0.75 for a pure doublet), which makes B2GP-PLYP-D3(BJ) less sure.", "The quartet of Mn(CO)4 lies too close to its doublet to be sure of its spin.", "In the reference determinant of B2GP-PLYP-D3(BJ), Mn(CO)4 is a mixture of spins (⟨S²⟩ is 1.08, against 0.75 for a pure doublet), which makes B2GP-PLYP-D3(BJ) less sure.", "The methods disagree on the spin of Mn(CO)4⁺: the triplet is lower in r²SCAN-D4 and B2GP-PLYP-D3(BJ), by up to 0.14 eV. The relaxed Mn(CO)4⁺ is taken as the quintet in every method.", "The methods disagree on the spin of Mn(CO)4⁺: the singlet is lower in r²SCAN-D4, by up to 0.07 eV. The relaxed Mn(CO)4⁺ is taken as the quintet in every method.", "In the reference determinant of B2GP-PLYP-D3(BJ), MnBr(CO)3⁻ is a mixture of spins (⟨S²⟩ is 1.73, against 0.75 for a pure doublet), which makes B2GP-PLYP-D3(BJ) less sure.", "In the reference determinant of B2GP-PLYP-D3(BJ), MnBr(CO)4⁻ at the neutral's structure is a mixture of spins (⟨S²⟩ is 1.44, against 0.75 for a pure doublet), which makes B2GP-PLYP-D3(BJ) less sure.", "In r²SCAN-D4 the adiabatic ionisation energy is above the vertical one, by up to 0.47 eV in electronic energy, which a method's own lowest structures and states couldn't give. These are single points on ωB97X-D3(BJ)'s, so at least one of the two values is poor there."]}, "run_times": ["ωB97X-D3(BJ) relaxations of a neutral species, with its vibrations, and its single points in four functionals and with spin–orbit coupling, and its ions at that structure, its Hartree–Fock orbitals and its dipole in small fields, in PySCF, 3 runs (8 to 10 atoms): 2,155 to 4,030 s each on 8 vCPUs (AMD EPYC).", "search over the ions' shapes, conformers and spins, with the learned potential OrbMol-v2, 3 runs (8 to 10 atoms): 34 to 57 s each on 4 vCPUs (AMD EPYC).", "ωB97X-D3(BJ) relaxations of a cation, with its vibrations, and its single points in four functionals and with spin–orbit coupling, in PySCF, 3 runs (8 to 10 atoms): 2,219 to 3,515 s each on 8 vCPUs (AMD EPYC).", "ωB97X-D3(BJ) relaxations of an anion, with its vibrations, and its single points in four functionals and with spin–orbit coupling, in PySCF, 3 runs (8 to 10 atoms): 2,602 to 4,477 s each on 8 vCPUs (AMD EPYC).", "ωB97X-D3(BJ) relaxations of a neutral species, with its vibrations, and its single points in four functionals and with spin–orbit coupling, and its ions at that structure, its Hartree–Fock orbitals and its dipole in small fields, in PySCF, 2 runs (1 to 2 atoms): 18 to 21 s each on 4 vCPUs (AMD EPYC).", "ωB97X-D3(BJ) relaxations of a cation, with its vibrations, and its single points in four functionals and with spin–orbit coupling, in PySCF, 2 runs (1 to 2 atoms): 17 to 26 s each on 4 vCPUs (AMD EPYC).", "ωB97X-D3(BJ) relaxations of an anion, with its vibrations, and its single points in four functionals and with spin–orbit coupling, in PySCF (1 atoms): 22 s on 4 vCPUs (AMD EPYC).", "search over shapes, conformers and spins, with the learned potential OrbMol-v2 (8 atoms): 38 s on 4 vCPUs (AMD EPYC).", "ωB97X-D3(BJ) relaxations of an anion, in PySCF (2 atoms): 14 s on 4 vCPUs (AMD EPYC)."]}